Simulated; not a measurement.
{"formula": "LaP2", "space_group": "Cc", "property": "Bader charges", "method": {"name": "r²SCAN, with Bader's analysis of the density", "program": "our DFT code", "known_error": "In our tests on over 100 crystals, our DFT code's and VASP's mean charges of an element differed by 0.01 e in the median, and by about 0.3 e at most, in perchlorates, where our DFT code's match a calculation with all the electrons."}, "notes": ["Sites are numbered by element in the order of the structure's list, and are given only where an element's atoms differ by 0.05 e or more.", "A Bader charge is not an oxidation state: in a salt it's usually smaller, and in an alloy it also counts how the atoms share the space.", "Our own script averages the atoms' charges, and gives any maximum of the density on a bond between two like atoms of a non-metal or metalloid to those atoms."], "structure": {"cell": {"a": 12.598, "b": 14.035, "c": 8.88, "beta": 134.65}, "sites": [["La", "4a", 0, 0.0376, 0], ["La", "4a", 0.1034, 0.4572, 0.9107], ["La", "4a", 0.1765, 0.2279, 0.7529], ["La", "4a", 0.3802, 0.1919, 0.5569], ["P", "4a", 0.0638, 0.1332, 0.3556], ["P", "4a", 0.2045, 0.3794, 0.3185], ["P", "4a", 0.2941, 0.129, 0.146], ["P", "4a", 0.3135, 0.0347, 0.9538], ["P", "4a", 0.3213, 0.3722, 0.6551], ["P", "4a", 0.3954, 0.3691, 0.1049], ["P", "4a", 0.4619, 0.2444, 0.3068], ["P", "4a", 0.4651, 0.1152, 0.9607]], "relaxed_in": "r²SCAN", "starting_structure": "a measured one from the Crystallography Open Database"}, "values": {"mean_charges_e": {"La": 1.7, "P": -0.85}, "charges_of_unlike_sites_e": {"La1": 1.73, "La2": 1.67, "La3": 1.69, "La4": 1.71, "P1": -1.12, "P2": -1.13, "P3": -0.71, "P4": -0.57, "P5": -0.57, "P6": -1.08, "P7": -0.55, "P8": -1.06}, "mean_basin_volumes_Å3": {"La": 21.3, "P": 24.2}}, "ground_state": {"method": "r²SCAN", "program": "our DFT code", "energy_above_hull_meV_per_atom": 0, "magnetic_order": "none"}, "notes_on_the_results": {"notes": ["The remaining notes are on the crystal's structure and ground state.", "At its size, the gap in r²SCAN is typically 20 to 40% too narrow, by our tests, and can be under half the real one."]}, "run_times": {"this_property": ["Our DFT code, r²SCAN single point with Bader charges (24 atoms, 75 k-points): 19 s on 16 vCPUs (AMD EPYC)."]}}